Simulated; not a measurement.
{"material": "amorphous In₇₀Si₃₀ oxide", "nominal_atomic_percent": {"In": 26.42, "O": 62.26, "Si": 11.32}, "how_its_cells_were_made": "The learned potential PET-MAD-S 1.6 cooled 6 melts of about 98 atoms (starting temperature 3400 to 4000 K) at 74 to 87 K/ps, with its pressure corrected to DFT's, to 45% of their starting temperature, and then to 300 K in a few ps. VASP, in r²SCAN+rVV10 without spin, then relaxed each glass's atoms and volume at 0 K. Springs kept the hot anions from pairing. So fast a quench leaves more disorder than a real glass has, and the composition may really crystallise or unmix.", "cell": "Number 1 of 6. One cell's values scatter about the glass's.", "atoms_in_the_cell": {"In": 26, "O": 61, "Si": 11}, "structure": {"method": "A learned potential's quench, last relaxed in r²SCAN+rVV10 by our DFT code.", "cubic_cell_side_angstrom": 11.017, "positions_angstrom": {"In": [[1.3, 3.88, 2.94], [2.63, 6.43, 6.9], [4.33, 4.5, 4.01], [0.84, 1.12, 0.65], [6.13, 10.61, 4.05], [6.84, 5.93, 9.93], [10.71, 9.71, 7.58], [8.77, 1.2, 6.23], [7.49, 7.39, 7.24], [10.38, 6.56, 8.84], [6.77, 3.81, 6.91], [7.18, 9.16, 1.23], [2.73, 7.34, 3.38], [2.66, 0.58, 8.69], [7.45, 3.59, 3.61], [8.36, 0.69, 9.57], [0.41, 10.17, 3.82], [10.3, 9.15, 0.37], [5.91, 0.84, 7.55], [9.51, 6.63, 2.86], [1.78, 8.43, 9.61], [10.81, 3.02, 8.94], [10.24, 4.15, 5.92], [3.15, 9.83, 1.21], [9.3, 3.62, 0.92], [1.08, 1.54, 5.77]], "O": [[5.97, 1.83, 0.63], [5.75, 3.88, 2.33], [4.97, 2.8, 7.59], [0.85, 7.38, 0.29], [0.76, 3.41, 4.86], [1.21, 10.08, 0.18], [3.7, 8.75, 10.33], [1.19, 1.76, 9.71], [10.36, 0.01, 2.04], [3.18, 2.84, 3.32], [0.44, 10.54, 5.85], [6.31, 0.3, 9.56], [4.33, 3.74, 0.1], [5.35, 10.32, 0.9], [5.96, 3.93, 5.01], [0.25, 5.64, 2.11], [0.21, 2.87, 1.53], [10.1, 7.77, 6.75], [10.06, 5.95, 4.86], [7.76, 10.7, 2.74], [10.44, 5.15, 10.65], [2.72, 0.84, 1.62], [8.55, 4.88, 2.42], [7.13, 7.15, 5.22], [3.35, 4.58, 6.3], [7.61, 2.12, 7.9], [6.21, 8.6, 3.17], [10.31, 4.72, 7.88], [6.44, 5.58, 7.89], [4.39, 0.44, 3.61], [2.0, 4.95, 0.18], [4.2, 6.15, 10.25], [3.87, 7.68, 1.57], [2.69, 5.36, 3.17], [1.74, 0.83, 3.96], [1.47, 6.63, 8.56], [6.12, 7.56, 0.07], [8.93, 7.96, 1.44], [7.01, 4.19, 0.0], [3.05, 4.18, 8.85], [1.41, 7.18, 5.35], [3.87, 0.76, 10.28], [3.84, 7.93, 7.42], [5.16, 9.05, 5.4], [8.41, 3.32, 5.49], [2.52, 2.15, 7.2], [10.4, 8.29, 4.05], [8.55, 10.23, 11.0], [8.5, 2.16, 2.36], [9.46, 2.27, 10.35], [9.0, 10.81, 7.8], [10.6, 8.6, 9.37], [4.26, 10.63, 7.36], [10.54, 2.17, 7.02], [9.62, 0.73, 4.34], [1.66, 9.94, 8.21], [2.05, 9.18, 2.94], [6.3, 8.98, 7.72], [6.81, 0.63, 5.67], [4.57, 6.73, 4.37], [8.37, 7.0, 9.07]], "Si": [[5.82, 7.77, 4.51], [0.64, 5.8, 0.54], [5.77, 3.43, 0.78], [9.04, 0.68, 2.83], [4.48, 7.54, 0.08], [5.34, 0.55, 10.85], [4.83, 9.11, 7.05], [3.35, 4.74, 10.34], [3.49, 3.44, 7.45], [3.1, 1.23, 3.16], [10.79, 7.34, 5.33]]}}, "density": {"method": "The volume that VASP's r²SCAN+rVV10 gave after the learned potential's quench.", "known_error": "It was 4% from the measured density (root mean square) in 45 oxide glasses and dense films.", "g_per_cm3": 5.3}, "thermal_conductivity": {"method": "Calculated by the harmonic theory of Allen and Feldman, in r²SCAN+rVV10 without spin, by our plane-wave PAW DFT code. That relaxed the cell's atoms again at its volume, to 0.003 eV/Å, and found its force constants by perturbation theory, at 500 eV and Γ. They were interpolated to 4×4×4 wavevectors, with the long-ranged forces of the Born charges. A mode's diffusivity sums its couplings to the others by the heat flux, and we gave that sum's delta function a Gaussian's standard deviation of 1.1 meV, which is four spacings of the lower half of the modes. The modes have Bose–Einstein statistics, and the structure is frozen at every temperature. Anharmonicity, the long free paths of sound waves, any electrons' heat and a film's interfaces are left out.", "known_error": "It usually reads low, and it failed its check on films. For about 55 bulk oxide glasses at room temperature, it gave a median 0.8 of the measured value, and 0.65 to 1.1 for eight in ten. About a quarter of those were measured as diffusivities, which we multiplied by our own heat capacities. For 19 oxide and nitride films the median was 0.8 too, but that range was 0.5 to 1.6, and it predicted the changes between one laboratory's films no better than assuming none. In–Zn and In–Ga–Zn oxides read 0.45 to 0.75, and no oxide of Hf or Zr could be checked. Other temperatures are nearly unchecked, and the cold values can be much lower still, as Si₃N₄'s was at 100 K.", "at_300_k_w_per_m_k": 0.618, "along_x_y_and_z_at_300_k_w_per_m_k": [0.585, 0.66, 0.608], "by_temperature_w_per_m_k": {"100 K": 0.386, "150 K": 0.482, "200 K": 0.545, "250 K": 0.587, "300 K": 0.618, "400 K": 0.657, "500 K": 0.679, "600 K": 0.693}}, "dielectric_response": {"method": "Perturbation theory in r²SCAN+rVV10 by our DFT code, on a shifted 2×2×2 mesh, with the ions' part from the harmonic modes at Γ. One soft mode can dominate that part in a cell.", "known_error": "These weren't themselves checked against measurements. In 356 oxide cells both constants were a median 2% above those of a method in VASP, whose static constant erred by about 25% against measured oxides. That one was 1.6 to 1.8 times too high for five of nine films with much La or Zr, and only 0.4 to 0.6 of the four highest measured constants, those of Nb₂O₅, SrTa₂O₆, LaLuO₃ and a bismuth borate.", "electronic_dielectric_constant": 3.49, "static_dielectric_constant": 10.6, "mean_born_charges_e": {"In": 3.17, "O": -1.95, "Si": 3.3}}, "run_times": ["r²SCAN+rVV10 relaxation, perturbation theory with a field and Allen–Feldman sums in our DFT code (98 atoms): 544 s on 16 vCPUs (AMD EPYC)."]}